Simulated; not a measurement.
{"what": "The passage of one Re atom through monolayer 1H-TaS₂ with O in place of one S of the upper face.", "series": ["Metals through monolayer 1H-TaS₂ with O in place of one S of the upper face (the metal changes)", "Re through openings in monolayer 1H-TaS₂ (the opening changes)", "Re through sheets with O in place of one chalcogen of the upper face (the sheet changes)"], "method": "Plane-wave PAW DFT in our DFT code, with a smooth cutoff about 540 eV, Gaussian smearing of 0.1 eV, a dipole correction and a search for lower electronic states at each minimum and top. Structures, and every value that names no other method, are from rev-vdW-DF2 on a shifted 2×2 k-mesh, at its own lattice constant. The values of r²SCAN+rVV10, RPBE are single points at those structures, and not their own minima or saddles. RPBE has no dispersion. In our tests r²SCAN+rVV10 made cells of this sheet magnetic with no guest, which is probably false and makes that method's values noisy. Each value under energies includes the change that rev-vdW-DF2 gave on a shifted 4×4 k-mesh. The periodic cell is neutral, with one guest, and the sheet free-standing, with no substrate, metal film or field. Energies are static, with no zero-point or thermal terms, and with collinear spin and no spin–orbit coupling.", "search": "The learned potential PET-MAD-S 1.6 proposed the structures: it dropped the atom on up to ten spots of each face (or of one, where they're alike) and put it at 16 random places in the sheet, all within 2.5 Å of the defect's middle, and relaxed 14 ways through, of which 3 had their minima relaxed in DFT. The minima and tops given here were then relaxed in rev-vdW-DF2, with every atom free and the cell fixed, the tops by a climbing elastic band. The atom was also dropped into the widest channel in rev-vdW-DF2 itself. The path is the lowest over all those hops, which may be joined through copies by symmetry. Hops that looked far lower than the highest weren't climbed. No path was tried on which the atom stays behind in place of one of the sheet's, so a lower route may exist.", "lab_check": "The barriers are unchecked, as we found no measured one for a metal's passage through a known opening. Against related measurements, mostly on supported sheets or bulk crystals, r²SCAN+rVV10 missed two of our marks. Taking a top under the free atom's energy plus 0.3 eV as passable, it gave 4 of 5 reported outcomes (3 of them inferred with DFT's help), but not the only one that was blocked, Au at bilayer silica. For K on graphene it gave a binding 46% (0.46 eV) stronger, and a height just over 7% lower, than those on graphite, against marks of 25% and 7%. It met our marks on 6 bond lengths in graphene's holes (1.2% off on average; 4 are EXAFS fits of N-doped carbon powders) and on adatoms' sites and magnetism (5 of 6 right, but not Co's site).", "known_errors": "The search can miss a lower path or minimum. A second one, with other random starts and twice the effort, moved 5 of 58 random cases' barriers by over 0.1 eV: one down by 0.4 eV (53%), and four up by 8 to 14%. Another learned potential led DFT to a barrier over 0.1 eV lower in 2 of 27 (by 4 to 5%), and to such a deeper minimum in 1 of 28 (by 7% of its binding). Cells about twice as large moved 10 barriers by 0.05 eV on average (1.5% of their mean, but 45% of the smallest), and their binding energies by up to 7%, though the cases that depend most on the k-mesh weren't among them. In 4 cases VASP, on the same structures, differed by up to 0.02 eV in the barrier (at most 8%) and up to 0.13 eV in the binding energy (29% of that one).", "definitions": "A minimum counts if the guest has pulled none of the sheet's atoms from its place and lies within 3.3 Å of the defect's axis, or else only where no other was found. A landing is the lowest such one that an atom dropped from that side relaxed into, which can lie within the sheet, or at which the proposed paths stopped at over 2.1 Å from the middle on that side, if the way from there has the same top. A barrier is the path's top over that landing, so it leaves out the energy to get away again afterwards. The binding energy is the free atom's and the empty sheet's, less that of the deepest minimum that counts, which needn't lie on the path. A height is over the sheet's middle plane, as that lies about the atom. The solid metal is hcp Re.", "empty_sheet": {"cell": "Ta16O1S31", "unstrained_lattice_constant_A": 3.325, "faces_are_alike": false, "widest_straight_channel_radius_to_the_nuclei_A": 1.86, "cell_moment_muB": {"rev-vdW-DF2": 0.0, "r²SCAN+rVV10": 0.16, "RPBE": 0.0}, "work_function_of_the_upper_face_eV": 6.12, "about": "This is the lowest form that was found from starts near the plain cut. One whose atoms have hopped to other sites could be lower.", "largest_move_as_the_opening_relaxed_A": 0.2}, "free_atom_moment_muB": {"rev-vdW-DF2": 5.0, "r²SCAN+rVV10": 5.0, "RPBE": 5.0}, "energies": {"barrier_from_above_eV": {"rev-vdW-DF2": 3.05, "r²SCAN+rVV10": 3.29, "RPBE": 3.05}, "barrier_from_below_eV": {"rev-vdW-DF2": 3.56, "r²SCAN+rVV10": 3.78, "RPBE": 3.55}, "binding_energy_eV": {"rev-vdW-DF2": 6.81, "r²SCAN+rVV10": 6.35, "RPBE": 5.68}, "top_over_the_free_atom_eV": {"rev-vdW-DF2": -3.24, "r²SCAN+rVV10": -2.57, "RPBE": -2.14}, "deepest_minimum_over_the_solid_metal_eV": {"rev-vdW-DF2": 1.28}, "top_over_the_solid_metal_eV": {"rev-vdW-DF2": 4.84}}, "rates": {"about": "log₁₀ of the passages a second of an atom at the upper landing, by Arrhenius's law with an assumed, and not calculated, attempt frequency of 10¹³ per second. It leaves out getting away on the far side, and the atom's leaving by easier ways.", "at_100_C": {"rev-vdW-DF2": -28.2, "r²SCAN+rVV10": -31.4, "RPBE": -28.2, "spread_in_decades": 3.2}, "at_400_C": {"rev-vdW-DF2": -9.8, "r²SCAN+rVV10": -11.6, "RPBE": -9.8, "spread_in_decades": 1.8}}, "landing_from_below": {"nearest_neighbours_A": {"S": [2.25, 2.25, 2.25], "Ta": [2.37]}, "guest_hirshfeld_moment_muB": 0.0, "guest_bader_charge_e": 0.49, "sheet_bonds_opened": ["S–Ta from 2.51 to 3.51 Å", "S–Ta from 2.50 to 3.66 Å", "S–Ta from 2.48 to 3.66 Å"], "largest_move_of_a_sheet_atom_A": 1.14, "cell_moment_muB": {"rev-vdW-DF2": 0.0, "r²SCAN+rVV10": 0.92, "RPBE": 0.0}, "work_function_of_the_upper_face_eV": 5.8}, "top_of_the_path": {"nearest_neighbours_A": {"O": [2.05], "S": [2.27, 2.49, 2.52, 2.52], "Ta": [2.54, 2.59, 2.81, 3.06]}, "guest_hirshfeld_moment_muB": 0.0, "guest_bader_charge_e": 0.6, "sheet_bonds_opened": ["O–Ta from 2.10 to 3.85 Å", "S–Ta from 2.51 to 3.17 Å", "S–Ta from 2.51 to 3.94 Å"], "sheet_bonds_made": ["S–Ta from 4.22 to 2.73 Å"], "largest_move_of_a_sheet_atom_A": 1.57, "cell_moment_muB": {"rev-vdW-DF2": 0.0, "r²SCAN+rVV10": 0.4, "RPBE": 0.0}, "work_function_of_the_upper_face_eV": 5.85, "energy_of_bending_the_sheet_alone_eV": 5.17}, "structures": {"about": "Cartesian positions in Å, from rev-vdW-DF2, of the guest and of 24 of the sheet's atoms about its way.", "cell": [[13.302, 0.0, 0.0], [-6.651, 11.52, 0.0], [0.0, 0.0, 17.0]], "empty": ["Ta -1.56 0.92 -0.04", "O 0.02 -0.03 0.97", "S 0.00 0.00 -1.77", "Ta -3.33 3.86 0.03", "S -1.64 2.83 1.54", "S -1.69 2.88 -1.56", "Ta -0.03 -1.82 -0.04", "S 1.62 -2.82 1.55", "S 1.64 -2.88 -1.55", "Ta 1.55 0.95 -0.03", "S 3.25 0.01 1.54", "S 3.32 0.02 -1.54", "Ta 0.03 3.80 -0.02", "S 1.65 2.83 1.56", "S 1.69 2.87 -1.58", "S 0.00 5.75 1.53", "Ta 3.33 -1.94 -0.01", "Ta 3.31 3.86 0.02", "Ta -5.01 0.96 0.03", "S -3.26 0.00 1.53", "S -3.33 0.02 -1.54", "Ta -3.29 -1.94 -0.02", "S -1.62 -2.84 1.56", "S -1.64 -2.90 -1.58"], "landing_from_below": ["Re 1.66 0.96 -1.27", "Ta -1.66 0.93 -0.07", "O -0.26 -0.15 1.10", "S -0.23 -0.13 -1.84", "Ta -3.34 3.86 0.00", "S -1.63 2.81 1.54", "S -1.68 2.88 -1.59", "Ta -0.02 -1.90 -0.07", "S 1.62 -2.82 1.54", "S 1.65 -2.89 -1.59", "Ta 1.44 0.83 1.09", "S 3.52 -0.11 1.67", "S 3.59 -0.12 -1.72", "Ta -0.04 3.85 -0.03", "S 1.66 3.10 1.67", "S 1.69 3.17 -1.71", "S -0.02 5.77 1.53", "Ta 3.33 -1.95 -0.03", "Ta 3.37 3.87 0.00", "Ta -4.98 1.01 -0.01", "S -3.30 0.00 1.52", "S -3.36 0.01 -1.60", "Ta -3.31 -1.92 -0.05", "S -1.65 -2.86 1.52", "S -1.67 -2.91 -1.60"], "top_of_the_path": ["Re -0.23 1.27 -0.64", "Ta -2.73 1.14 -1.06", "O 0.43 -0.06 0.78", "S -0.17 -0.27 -2.30", "Ta -3.28 3.89 0.04", "S -1.52 2.44 1.15", "S -1.49 3.13 -1.78", "Ta -0.02 -1.75 -0.23", "S 1.52 -2.80 1.53", "S 1.73 -2.83 -1.55", "Ta 2.02 1.18 0.63", "S 3.49 -0.14 1.97", "S 3.25 0.05 -1.20", "Ta 0.14 3.95 0.12", "S 1.77 3.12 1.96", "S 1.69 2.73 -1.37", "S 0.02 5.80 1.70", "Ta 3.36 -1.95 0.18", "Ta 3.39 3.89 0.21", "Ta -5.29 0.95 0.01", "S -3.32 0.03 1.06", "S -3.93 -0.42 -2.19", "Ta -3.39 -2.02 -0.26", "S -1.63 -2.68 1.36", "S -1.68 -2.93 -1.73"]}, "run_times": ["relaxation with rev-vdW-DF2 in our DFT code (3 atoms): 9 s on 8 vCPUs (AMD EPYC).", "starting structures, relaxed by the learned potential PET-MAD-S 1.6 (48 atoms): 43 s on 4 vCPUs (AMD EPYC).", "rev-vdW-DF2 relaxations in our DFT code, with searches for lower electronic states, 27 runs (48 to 49 atoms): 152 to 975 s each on 16 vCPUs (AMD EPYC, AMD EPYC 9755, Intel Xeon).", "a search for resting places and paths, by the learned potential PET-MAD-S 1.6 (49 atoms): 1,253 s on 8 vCPUs (Intel Xeon).", "rev-vdW-DF2 climbing elastic band in our DFT code, with a search for lower electronic states at its top, 5 runs (49 atoms): 355 to 2,074 s each on 16 vCPUs (AMD EPYC, AMD EPYC 9755, Intel Xeon).", "single points in our DFT code, with searches for lower electronic states, by rev-vdW-DF2, r²SCAN+rVV10, RPBE, 5 runs (1 to 49 atoms): 111 to 5,923 s each on 16 vCPUs (AMD EPYC, AMD EPYC 9755, Intel Xeon).", "single points in our DFT code, with searches for lower electronic states, by rev-vdW-DF2 (48 atoms): 740 s on 16 vCPUs (Intel Xeon).", "rev-vdW-DF2 relaxation of the solid metal in our DFT code (2 atoms): 16 s on 8 vCPUs (Intel Xeon)."]}